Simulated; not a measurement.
{"formula": "SrCa3Ti4O12", "space_group": "Pm", "property": "spontaneous polarisation and its reversal", "method": {"name": "r²SCAN, by the Berry phase along a path from a relaxed non-polar structure, at 0 K", "program": "The DFT code, with our own scripts for that structure, the path, the branch and the barrier", "known_error": "In our tests on 22 ferroelectric phases, the polarisation at 0 K was typically 28% from the one measured at finite temperature and usually too high, by half or more in all five with barriers under 5 meV per atom. At worst it was 6.6 times the measured one in SrBi₂Ta₂O₉ and 3.5 times in Sn₂P₂S₆, or 1.9 and 2.3 times other published values, which we took up only after seeing those misses. No measurement tests the barrier or the field."}, "notes": ["The polarisation is the change from the reference, a non-polar structure halfway to the reversed crystal, on the one branch that the Berry phase follows over 6 points of a path from there to the crystal, which are interpolated and not relaxed. It is the charge that this route carries, and one that moves other atoms, or turns whole molecules, can give another size or the opposite sign.", "The components add as vectors along the cell's oblique axes, and so aren't projections.", "The reference was relaxed with its symmetry held, and is given with its own axes, origin and order of sites.", "The reference is the top of the path. Another route could be easier.", "The ideal field comes from the path's steepest slope of the energy against the polarisation, with the whole crystal turning over at once. Real crystals switch at far lower fields, by moving the walls between domains, if they don't break down first.", "References were sought only in the crystal's primitive cell. An antipolar order that needs a larger cell wasn't tried, and could lie far lower, even below the crystal.", "The remaining notes are on the crystal's structure and ground state.", "The gap in r²SCAN is typically 20 to 30% too narrow, by our tests."], "caution": "Some of these results are doubtful; see the notes after them.", "structure": {"cell": {"a": 5.421, "b": 7.679, "c": 5.462, "beta": 89.87}, "sites": [["Sr", "1a", -0.0031, 0, -0.0026], ["Ca", "1a", 0.4854, 0, 0.5129], ["Ca", "1b", 0.497, 0.5, 0.4457], ["Ca", "1b", 0.9851, 0.5, 0.9358], ["Ti", "2c", 0.4865, 0.252, 0.9775], ["Ti", "2c", 0.9892, 0.2535, 0.4719], ["O", "1a", 0.5466, 0, 0.9554], ["O", "1a", 0.926, 0, 0.4778], ["O", "1b", 0.0665, 0.5, 0.4864], ["O", "1b", 0.4225, 0.5, 0.0045], ["O", "2c", 0.2179, 0.2267, 0.7586], ["O", "2c", 0.2865, 0.2126, 0.267], ["O", "2c", 0.7154, 0.291, 0.6954], ["O", "2c", 0.7848, 0.2871, 0.1919]], "relaxed_in": "r²SCAN", "starting_structure": "a calculated one from the Materials Project"}, "values": {"spontaneous_polarisation_μC_per_cm2": 14.5, "switching_barrier_upper_bound_meV_per_atom": 16.0, "polar_well_depth_upper_bound_meV_per_atom": 16.0, "ideal_switching_field_upper_bound_MV_per_cm": 24.0, "its_components_along_the_axes_μC_per_cm2": {"a": -12.9, "c": -6.6}, "quanta_between_branches_μC_per_cm2": {"a": 38.2, "c": 38.5}, "shifts_along_the_polarisation_Å": {"Sr": -0.04, "Ca1": -0.03, "Ca2": 0.09, "Ca3": 0.17, "Ti1": 0.06, "Ti2": 0.06, "O1": -0.18, "O2": 0.35, "O3": -0.35, "O4": 0.3, "O5": -0.04, "O6": 0.09, "O7": -0.14, "O8": 0.03}, "reference_band_gap_eV": 2.33, "reference_energy_above_the_crystal_meV_per_atom": 16.0, "reference_structure": {"space_group": "Cmmm", "cell": {"a": 7.619, "b": 7.659, "c": 7.813}, "sites": [["Sr", "2a", 0, 0, 0], ["Ca", "2b", 0.5, 0, 0], ["Ca", "2c", 0.5, 0, 0.5], ["Ca", "2d", 0, 0, 0.5], ["Ti", "8m", 0.25, 0.25, 0.2522], ["O", "4e", 0.25, 0.25, 0], ["O", "4f", 0.25, 0.25, 0.5], ["O", "8n", 0, 0.2014, 0.2584], ["O", "8o", 0.3012, 0, 0.249]]}}, "ground_state": {"method": "r²SCAN", "program": "dft", "energy_above_hull_meV_per_atom": 11, "magnetic_order": "none"}, "notes_on_the_results": {"notes": ["The shifts of the crystal's sites run from the reference to the crystal, and are measured from the mean of the O atoms. The largest shift in any direction is 0.43 Å, of O.", "The path has a gap at every point that was calculated.", "The search went on to far references, which take a large shear, or a shift of over 1.2 Å for some atom or 0.56 Å as a root mean square. Their paths' values are printed only for comparison, since a real crystal may well not switch by so long a route.", "A far one, in space group P2/m, lies 397 meV per atom above the crystal. Its unrelaxed path's barrier is 397 meV per atom, and it carries 14.5 μC/cm².", "A far one, in space group P2/m, lies 445 meV per atom above the crystal. Its unrelaxed path's barrier is 445 meV per atom, and it carries 47.0 μC/cm²."]}, "run_times": {"this_property": ["r²SCAN relaxation, 6 runs (20 atoms): from 10 s (36 k-points, 9 steps) to 23 s (160 k-points, 2 steps) on 16 vCPUs, summing to 1.7 min.", "r²SCAN single point (20 atoms, 192 k-points): 14 s on 4 vCPUs (AMD EPYC).", "r²SCAN single point (20 atoms, 150 k-points): 7 s on 16 vCPUs (AMD EPYC).", "r²SCAN single point with band energies, 4 runs (20 atoms, 36 k-points): from 12 s (bands at 66 k-points) to 27 s (bands at 95 k-points) on 16 vCPUs (Intel Xeon), summing to 74 s.", "r²SCAN single point with band energies, 2 runs (20 atoms, 36 k-points): 15 s (bands at 4 k-points) and 15 s (bands at 5 k-points) on 4 vCPUs (Intel Xeon).", "r²SCAN single point with Berry-phase polarisation (20 atoms, 180 k-points): 52 s on 4 vCPUs (Intel Xeon).", "r²SCAN single point with Berry-phase polarisation, 23 runs (20 atoms, 180 k-points): 9 to 46 s each on 16 vCPUs, summing to 9.2 min.", "The learned potential PET-OMat, screening of polarisation-switching paths (20 atoms, 2 paths): 19 s on 4 vCPUs (AMD EPYC).", "Together these used 3.4 vCPU-hours."]}}